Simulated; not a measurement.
{"formula": "Nb3V4Fe2", "space_group": "P-1", "property": "electric field gradients and quadrupole couplings", "method": {"name": "r²SCAN", "program": "dft", "known_error": "In our tests on 74 crystals, none a known magnet or with a U, 83 quadrupole couplings lay typically 10% from the measured ones, but small ones can be far off, and in four salts with nearly degenerate d orbitals Fe's Mössbauer splittings were mostly 1.6 to 3 times too large."}, "notes": ["The gradients are for atoms at rest. Vzz is the tensor's principal value of largest size. A coupling is the size of eQVzz/h, for the isotope's tabulated quadrupole moment Q (Stone, IAEA, INDC(NDS)-0833, 2021). A site's number counts its element's sites in the structure's order.", "The gradients are those of the magnetic state, whose order, uneven filling of the orbitals or slight distortion can give a site a gradient or an asymmetry that the structure's symmetry forbids. Where it makes a site's atoms differ, the largest is given. An NQR line leaves out the hyperfine field of that order, which would split it.", "The remaining notes are on the crystal's structure and ground state.", "r²SCAN puts the magnetic metals Cr, Fe and Co too low in energy beside many of their compounds, so one that has been made can seem unstable, most of all where that element is among its competing phases.", "r²SCAN can give a metal moments that are too large, or that the real one lacks, and can choose the wrong order."], "caution": "The crystal's structure or ground state is in some doubt; see the notes after the results.", "values": {"sites": {"Nb1": {"Vzz_1e21_V_per_m2": -2.34, "asymmetry": 0.24, "Vzz_axis": "towards a neighbouring Nb", "isotope": "93Nb", "quadrupole_coupling_size_MHz": 18.1, "highest_NQR_line_MHz": 3.0}, "Nb2": {"Vzz_1e21_V_per_m2": -3.17, "asymmetry": 0.01, "Vzz_axis": "towards a neighbouring Nb", "isotope": "93Nb", "quadrupole_coupling_size_MHz": 24.5, "highest_NQR_line_MHz": 4.08}, "Nb3": {"Vzz_1e21_V_per_m2": -1.17, "asymmetry": 0.65, "Vzz_axis": "at 28° to its shortest bond (to Fe)", "isotope": "93Nb", "quadrupole_coupling_size_MHz": 9.06, "highest_NQR_line_MHz": 1.46}, "V1": {"Vzz_1e21_V_per_m2": -1.33, "asymmetry": 0.55, "isotope": "51V", "quadrupole_coupling_size_MHz": 1.67, "highest_NQR_line_MHz": 0.346}, "V2": {"Vzz_1e21_V_per_m2": -1.12, "asymmetry": 0.29, "isotope": "51V", "quadrupole_coupling_size_MHz": 1.41, "highest_NQR_line_MHz": 0.299}, "V3": {"Vzz_1e21_V_per_m2": -1.21, "asymmetry": 0.17, "isotope": "51V", "quadrupole_coupling_size_MHz": 1.52, "highest_NQR_line_MHz": 0.324}, "V4": {"Vzz_1e21_V_per_m2": 0.61, "asymmetry": 0.8, "isotope": "51V", "quadrupole_coupling_size_MHz": 0.769, "highest_NQR_line_MHz": 0.154}, "V5": {"Vzz_1e21_V_per_m2": -1.12, "asymmetry": 0.15, "isotope": "51V", "quadrupole_coupling_size_MHz": 1.4, "highest_NQR_line_MHz": 0.3}, "Fe1": {"Vzz_1e21_V_per_m2": 1.19, "asymmetry": 0.62}, "Fe2": {"Vzz_1e21_V_per_m2": 0.93, "asymmetry": 0.79}, "Fe3": {"Vzz_1e21_V_per_m2": -1.59, "asymmetry": 0.55}}}, "structure": {"cell": {"a": 4.951, "b": 4.952, "c": 12.207, "alpha": 89.57, "beta": 89.38, "gamma": 60.52}, "sites": [["Nb", "2i", 0.1615, 0.6664, 0.2075], ["Nb", "2i", 0.1686, 0.6678, 0.4574], ["Nb", "2i", 0.496, 0.0017, 0.1234], ["V", "1a", 0, 0, 0], ["V", "1f", 0.5, 0, 0.5], ["V", "2i", 0.1669, 0.1659, 0.3322], ["V", "2i", 0.1739, 0.6648, 0.8351], ["V", "2i", 0.3339, 0.3344, 0.6678], ["Fe", "1c", 0, 0.5, 0], ["Fe", "1e", 0.5, 0.5, 0], ["Fe", "2i", 0.3328, 0.8343, 0.6672]], "relaxed_in": "r²SCAN", "starting_structure": "a guess, made by putting other elements into another crystal's structure, and relaxing or resizing it with learned potentials"}, "ground_state": {"method": "r²SCAN", "program": "dft", "energy_above_hull_meV_per_atom": 5, "magnetic_order": "ferrimagnetic", "kind_of_order_is_decided_in_this_method": false}, "notes_on_the_results": {"notes": ["By Löwdin's projections, Nb1's d orbitals hold 4.37 electrons, and dxy + dx²−y² − (dxz + dyz)/2 − dz² is −0.07, with z along the axis of Vzz; Nb2's d orbitals hold 4.35 electrons, and dxy + dx²−y² − (dxz + dyz)/2 − dz² is −0.09, with z along the axis of Vzz; Nb3's d orbitals hold 4.39 electrons, and dxy + dx²−y² − (dxz + dyz)/2 − dz² is −0.04, with z along the axis of Vzz. These counts move charge from anions to cations, so they compare only between sites with like neighbours, and to about 0.03 electron. A positive imbalance makes Vzz more positive, but uneven p orbitals, which aren't counted, often outweigh it.", "At V1, V2, V3, V4, V5, Fe1, Fe2 and Fe3, a coarser mesh of k-points may change the gradient by up to a quarter, or by 0.04 × 10²¹ V/m² where it is small.", "The remaining notes are on the crystal's structure and ground state.", "The magnetic order is undecided, since the lowest states are too close to rank with confidence."]}, "run_times": {"this_property": ["r²SCAN single point with electric field gradients, 2 runs (18 atoms, spin-polarised): 4.0 min (360 k-points) and 8.2 min (832 k-points) on 16 vCPUs (AMD EPYC).", "r²SCAN single point (18 atoms, 360 k-points, spin-polarised): 9.1 min on 16 vCPUs (AMD EPYC).", "Together these used 5.7 vCPU-hours."]}}